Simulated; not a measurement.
{"material": "amorphous Ta₀.₆Zr₀.₄O₂.₃ on 4H-SiC", "family": "amorphous insulators on GaN and silicon carbide", "design": {"channel": "4H-SiC", "host": "Ta", "guest": "Zr", "share": 0.4, "nitrogen": 0}, "what": "one periodic stack of amorphous Ta₀.₆Zr₀.₄O₂.₃ and 4H-SiC(0001), with two interfaces", "formula": "Ta18Zr12C120H24O81Si120", "method": "Quenched from the melt with the learned potential PET-MAD, and partly relaxed in r²SCAN with the channel's inner planes held. The barriers use this stack's line-up, HSE06 edges for the channel, and dielectric-dependent PBE0 edges for the vibrating glass. The channel is two mirrored halves, whose backs are capped with hydrogen and face each other across a gap.", "check_against_measurements": {"summary": "Barriers for holes were compared with 18 photoemission values from three groups, mostly of simple oxides on GaN. A change of insulator within one group's values was 0.63 eV off, against 1.03 eV for predicting no change, but among the metal oxides alone it was hardly better than predicting no change. Barriers for electrons failed the same check (1.6 eV off, no better than no change), and oxynitrides, the interface's own dipole and the other properties are unchecked.", "properties": {"barrier for holes": {"bar": "missed, with an error in a change of 0.63 eV, where 0.5 was allowed and predicting no change gives 1.03", "least_change_taken_as_resolved": "0.65 eV"}}, "failed": {"barrier for electrons": "an error in a change of 1.63 eV, against a bar of 0.50 and 1.60 for predicting no change"}}, "known_limit": "Against 12 measured cases on GaN and SiC, ten of this method's conduction edges were within about 0.8 eV, as often high as low. MgO's was about 3 eV too low, and that of an oxide of Al and Ti 1.5 eV too high. So a change in the barrier for electrons between insulators was no better than predicting none.", "caveats": ["By our own rule, a cell is partly crystallised if its cations' strongest Bragg peak is over half a perfect crystal's. Glassy ones have 0.15 to 0.4 of it, and some lie between.", "The hybrid's gaps of these glasses can miss those of real films by about 2 eV either way. Silica's is 9.9 eV against a measured 8.9 (Afanas'ev and Stesmans, 2000), and MgO's barriers on GaN are 2.3 eV for holes and 0.1 for electrons, against a measured 1.2 and 2.8 (Supardan and colleagues, 2019)."], "quench_ps": 13.8, "partly_crystallised": false, "strongest_bragg_peak_of_the_cations": 0.368, "barriers_ev": {"electrons": 0.62, "holes": 1.729}, "r2scan_gap_at_one_k_point_ev": 2.978, "largest_force_left_ev_angstrom": 0.112, "structure_from_learned_potential": {"lattice_angstrom": [[9.228, 5.328, 0.0], [-9.228, 5.328, 0.0], [0.0, 0.0, 45.577]], "sites_fractional": [["Si", 0.9999, 0.4984, 0.6027], ["Si", 0.1612, 0.828, 0.6019], ["Si", 0.9991, 0.9985, 0.6002], ["Si", 0.1598, 0.3298, 0.6023], ["Si", 0.33, 0.6697, 0.6019], ["Si", 0.3286, 0.1673, 0.6004], ["Si", 0.499, 0.5007, 0.601], ["Si", 0.6619, 0.8311, 0.6013], ["Si", 0.5, 0.0008, 0.6005], ["Si", 0.6609, 0.3318, 0.6012], ["Si", 0.8316, 0.6689, 0.6026], ["Si", 0.8308, 0.1687, 0.6012], ["C", 0.1629, 0.6645, 0.5872], ["C", 0.3295, 0.9986, 0.5886], ["C", 0.1637, 0.1672, 0.5868], ["C", 0.3298, 0.4995, 0.5893], ["C", 0.4974, 0.8331, 0.5873], ["C", 0.4966, 0.3333, 0.5871], ["C", 0.6649, 0.6661, 0.5872], ["C", 0.8307, 1.0, 0.5884], ["C", 0.6653, 0.1683, 0.5868], ["C", 0.8317, 0.4999, 0.5894], ["C", 0.9977, 0.8316, 0.5874], ["C", 0.9976, 0.333, 0.5875], ["Si", 0.1658, 0.6661, 0.5462], ["Si", 0.3323, 0.9994, 0.5464], ["Si", 0.1662, 0.1671, 0.5458], ["Si", 0.3325, 0.4999, 0.5468], ["Si", 0.4994, 0.833, 0.5461], ["Si", 0.4996, 0.3335, 0.5458], ["Si", 0.6665, 0.6664, 0.5461], ["Si", 0.8327, 0.0001, 0.5464], ["Si", 0.6668, 0.1672, 0.5458], ["Si", 0.8333, 0.5002, 0.5469], ["Si", 0.9995, 0.8326, 0.5461], ["Si", 0.9997, 0.3335, 0.5462], ["C", 0.1667, 0.5, 0.5323], ["C", 0.3333, 0.8333, 0.5323], ["C", 0.1667, 1.0, 0.5323], ["C", 0.3333, 0.3333, 0.5323], ["C", 0.5, 0.6667, 0.5323], ["C", 0.5, 0.1667, 0.5323], ["C", 0.6667, 0.5, 0.5323], ["C", 0.8333, 0.8333, 0.5323], ["C", 0.6667, 1.0, 0.5323], ["C", 0.8333, 0.3333, 0.5323], ["C", 0.0, 0.6667, 0.5323], ["C", 0.0, 0.1667, 0.5323], ["Si", 0.1667, 0.5, 0.4908], ["Si", 0.3333, 0.8333, 0.4908], ["Si", 0.1667, 1.0, 0.4908], ["Si", 0.3333, 0.3333, 0.4908], ["Si", 0.5, 0.6667, 0.4908], ["Si", 0.5, 0.1667, 0.4908], ["Si", 0.6667, 0.5, 0.4908], ["Si", 0.8333, 0.8333, 0.4908], ["Si", 0.6667, 1.0, 0.4908], ["Si", 0.8333, 0.3333, 0.4908], ["Si", 0.0, 0.6667, 0.4908], ["Si", 0.0, 0.1667, 0.4908], ["C", 0.1667, 0.6667, 0.4769], ["C", 0.3333, 0.0, 0.4769], ["C", 0.1667, 0.1667, 0.4769], ["C", 0.3333, 0.5, 0.4769], ["C", 0.5, 0.8333, 0.4769], ["C", 0.5, 0.3333, 0.4769], ["C", 0.6667, 0.6667, 0.4769], ["C", 0.8333, 0.0, 0.4769], ["C", 0.6667, 0.1667, 0.4769], ["C", 0.8333, 0.5, 0.4769], ["C", 0.0, 0.8333, 0.4769], ["C", 0.0, 0.3333, 0.4769], ["Si", 0.1667, 0.6667, 0.4355], ["Si", 0.3333, 0.0, 0.4355], ["Si", 0.1667, 0.1667, 0.4355], ["Si", 0.3333, 0.5, 0.4355], ["Si", 0.5, 0.8333, 0.4355], ["Si", 0.5, 0.3333, 0.4355], ["Si", 0.6667, 0.6667, 0.4355], ["Si", 0.8333, 0.0, 0.4355], ["Si", 0.6667, 0.1667, 0.4355], ["Si", 0.8333, 0.5, 0.4355], ["Si", 0.0, 0.8333, 0.4355], ["Si", 0.0, 0.3333, 0.4355], ["C", 1.0, 0.5, 0.4218], ["C", 0.1667, 0.8333, 0.4218], ["C", 0.0, 0.0, 0.4218], ["C", 0.1667, 0.3333, 0.4218], ["C", 0.3333, 0.6667, 0.4218], ["C", 0.3333, 0.1667, 0.4218], ["C", 0.5, 0.5, 0.4218], ["C", 0.6667, 0.8333, 0.4218], ["C", 0.5, 1.0, 0.4218], ["C", 0.6667, 0.3333, 0.4218], ["C", 0.8333, 0.6667, 0.4218], ["C", 0.8333, 0.1667, 0.4218], ["Si", 1.0, 0.5, 0.3803], ["Si", 0.1667, 0.8333, 0.3803], ["Si", 0.0, 0.0, 0.3803], ["Si", 0.1667, 0.3333, 0.3803], ["Si", 0.3333, 0.6667, 0.3803], ["Si", 0.3333, 0.1667, 0.3803], ["Si", 0.5, 0.5, 0.3803], ["Si", 0.6667, 0.8333, 0.3803], ["Si", 0.5, 1.0, 0.3803], ["Si", 0.6667, 0.3333, 0.3803], ["Si", 0.8333, 0.6667, 0.3803], ["Si", 0.8333, 0.1667, 0.3803], ["C", 0.1667, 0.6667, 0.3665], ["C", 0.3333, 0.0, 0.3665], ["C", 0.1667, 0.1667, 0.3665], ["C", 0.3333, 0.5, 0.3665], ["C", 0.5, 0.8333, 0.3665], ["C", 0.5, 0.3333, 0.3665], ["C", 0.6667, 0.6667, 0.3665], ["C", 0.8333, 0.0, 0.3665], ["C", 0.6667, 0.1667, 0.3665], ["C", 0.8333, 0.5, 0.3665], ["C", 0.0, 0.8333, 0.3665], ["C", 0.0, 0.3333, 0.3665], ["H", 0.1667, 0.6667, 0.343], ["H", 0.3333, 0.0, 0.343], ["H", 0.1667, 0.1667, 0.343], ["H", 0.3333, 0.5, 0.343], ["H", 0.5, 0.8333, 0.343], ["H", 0.5, 0.3333, 0.343], ["H", 0.6667, 0.6667, 0.343], ["H", 0.8333, 0.0, 0.343], ["H", 0.6667, 0.1667, 0.343], ["H", 0.8333, 0.5, 0.343], ["H", 0.0, 0.8333, 0.343], ["H", 0.0, 0.3333, 0.343], ["Si", 0.0011, 0.5103, 0.9981], ["Si", 0.1728, 0.8438, 0.9977], ["Si", 0.001, 0.0041, 0.9996], ["Si", 0.1696, 0.3403, 0.0009], ["Si", 0.3365, 0.6726, 0.0005], ["Si", 0.3366, 0.1722, 1.0], ["Si", 0.5002, 0.5055, 0.0003], ["Si", 0.6692, 0.8374, 0.0003], ["Si", 0.503, 0.0069, 0.0003], ["Si", 0.6701, 0.3388, 0.0006], ["Si", 0.8332, 0.6707, 0.0018], ["Si", 0.8356, 0.1704, 0.9997], ["C", 0.169, 0.674, 0.0123], ["C", 0.3364, 0.0056, 0.0137], ["C", 0.1685, 0.1711, 0.0133], ["C", 0.3353, 0.5058, 0.0146], ["C", 0.5029, 0.8394, 0.0136], ["C", 0.5021, 0.3388, 0.0134], ["C", 0.666, 0.6709, 0.0147], ["C", 0.8348, 0.0039, 0.0139], ["C", 0.6694, 0.1708, 0.0139], ["C", 0.8357, 0.5044, 0.0143], ["C", 0.0043, 0.8385, 0.0131], ["C", 0.0007, 0.3402, 0.0125], ["Si", 0.1666, 0.668, 0.0545], ["Si", 0.3336, 0.0006, 0.0551], ["Si", 0.167, 0.1672, 0.055], ["Si", 0.3338, 0.5011, 0.0556], ["Si", 0.5006, 0.8344, 0.0552], ["Si", 0.5002, 0.3343, 0.0551], ["Si", 0.6662, 0.6673, 0.0556], ["Si", 0.8335, 0.0005, 0.0552], ["Si", 0.6671, 0.167, 0.0553], ["Si", 0.8341, 0.5005, 0.0554], ["Si", 0.0015, 0.8345, 0.0548], ["Si", 0.9998, 0.3349, 0.0547], ["C", 0.1667, 0.5, 0.0689], ["C", 0.3333, 0.8333, 0.0689], ["C", 0.1667, 1.0, 0.0689], ["C", 0.3333, 0.3333, 0.0689], ["C", 0.5, 0.6667, 0.0689], ["C", 0.5, 0.1667, 0.0689], ["C", 0.6667, 0.5, 0.0689], ["C", 0.8333, 0.8333, 0.0689], ["C", 0.6667, 1.0, 0.0689], ["C", 0.8333, 0.3333, 0.0689], ["C", 0.0, 0.6667, 0.0689], ["C", 0.0, 0.1667, 0.0689], ["Si", 0.1667, 0.5, 0.1105], ["Si", 0.3333, 0.8333, 0.1105], ["Si", 0.1667, 1.0, 0.1105], ["Si", 0.3333, 0.3333, 0.1105], ["Si", 0.5, 0.6667, 0.1105], ["Si", 0.5, 0.1667, 0.1105], ["Si", 0.6667, 0.5, 0.1105], ["Si", 0.8333, 0.8333, 0.1105], ["Si", 0.6667, 1.0, 0.1105], ["Si", 0.8333, 0.3333, 0.1105], ["Si", 0.0, 0.6667, 0.1105], ["Si", 0.0, 0.1667, 0.1105], ["C", 0.1667, 0.6667, 0.1243], ["C", 0.3333, 0.0, 0.1243], ["C", 0.1667, 0.1667, 0.1243], ["C", 0.3333, 0.5, 0.1243], ["C", 0.5, 0.8333, 0.1243], ["C", 0.5, 0.3333, 0.1243], ["C", 0.6667, 0.6667, 0.1243], ["C", 0.8333, 0.0, 0.1243], ["C", 0.6667, 0.1667, 0.1243], ["C", 0.8333, 0.5, 0.1243], ["C", 0.0, 0.8333, 0.1243], ["C", 0.0, 0.3333, 0.1243], ["Si", 0.1667, 0.6667, 0.1657], ["Si", 0.3333, 0.0, 0.1657], ["Si", 0.1667, 0.1667, 0.1657], ["Si", 0.3333, 0.5, 0.1657], ["Si", 0.5, 0.8333, 0.1657], ["Si", 0.5, 0.3333, 0.1657], ["Si", 0.6667, 0.6667, 0.1657], ["Si", 0.8333, 0.0, 0.1657], ["Si", 0.6667, 0.1667, 0.1657], ["Si", 0.8333, 0.5, 0.1657], ["Si", 0.0, 0.8333, 0.1657], ["Si", 0.0, 0.3333, 0.1657], ["C", 1.0, 0.5, 0.1794], ["C", 0.1667, 0.8333, 0.1794], ["C", 0.0, 0.0, 0.1794], ["C", 0.1667, 0.3333, 0.1794], ["C", 0.3333, 0.6667, 0.1794], ["C", 0.3333, 0.1667, 0.1794], ["C", 0.5, 0.5, 0.1794], ["C", 0.6667, 0.8333, 0.1794], ["C", 0.5, 1.0, 0.1794], ["C", 0.6667, 0.3333, 0.1794], ["C", 0.8333, 0.6667, 0.1794], ["C", 0.8333, 0.1667, 0.1794], ["Si", 1.0, 0.5, 0.221], ["Si", 0.1667, 0.8333, 0.221], ["Si", 0.0, 0.0, 0.221], ["Si", 0.1667, 0.3333, 0.221], ["Si", 0.3333, 0.6667, 0.221], ["Si", 0.3333, 0.1667, 0.221], ["Si", 0.5, 0.5, 0.221], ["Si", 0.6667, 0.8333, 0.221], ["Si", 0.5, 1.0, 0.221], ["Si", 0.6667, 0.3333, 0.221], ["Si", 0.8333, 0.6667, 0.221], ["Si", 0.8333, 0.1667, 0.221], ["C", 0.1667, 0.6667, 0.2348], ["C", 0.3333, 0.0, 0.2348], ["C", 0.1667, 0.1667, 0.2348], ["C", 0.3333, 0.5, 0.2348], ["C", 0.5, 0.8333, 0.2348], ["C", 0.5, 0.3333, 0.2348], ["C", 0.6667, 0.6667, 0.2348], ["C", 0.8333, 0.0, 0.2348], ["C", 0.6667, 0.1667, 0.2348], ["C", 0.8333, 0.5, 0.2348], ["C", 0.0, 0.8333, 0.2348], ["C", 0.0, 0.3333, 0.2348], ["H", 0.1667, 0.6667, 0.2583], ["H", 0.3333, 0.0, 0.2583], ["H", 0.1667, 0.1667, 0.2583], ["H", 0.3333, 0.5, 0.2583], ["H", 0.5, 0.8333, 0.2583], ["H", 0.5, 0.3333, 0.2583], ["H", 0.6667, 0.6667, 0.2583], ["H", 0.8333, 0.0, 0.2583], ["H", 0.6667, 0.1667, 0.2583], ["H", 0.8333, 0.5, 0.2583], ["H", 0.0, 0.8333, 0.2583], ["H", 0.0, 0.3333, 0.2583], ["O", 0.6426, 0.9421, 0.8174], ["O", 0.4839, 0.66, 0.9192], ["O", 0.2076, 0.0493, 0.9072], ["O", 0.1494, 0.007, 0.6917], ["Zr", 0.6786, 0.6385, 0.9359], ["O", 0.8167, 0.6644, 0.9669], ["Ta", 0.5942, 0.0855, 0.8231], ["Zr", 0.769, 0.6922, 0.8718], ["O", 0.6531, 0.8155, 0.6367], ["O", 0.7562, 0.398, 0.7385], ["O", 0.654, 0.7004, 0.7896], ["Ta", 0.0032, 0.3403, 0.6722], ["O", 0.0158, 0.4949, 0.6387], ["O", 0.0179, 0.0026, 0.6357], ["O", 0.6145, 0.7177, 0.8555], ["O", 0.6357, 0.3166, 0.6372], ["Ta", 0.094, 0.9545, 0.8272], ["O", 0.322, 0.6903, 0.7999], ["O", 0.3123, 0.8339, 0.6903], ["Zr", 0.3101, 0.0002, 0.7121], ["O", 0.2521, 0.1401, 0.8084], ["Ta", 0.8343, 0.772, 0.7711], ["O", 0.7442, 0.2616, 0.7966], ["O", 0.3652, 0.8861, 0.9109], ["O", 0.5057, 0.0104, 0.9634], ["O", 0.6814, 0.0208, 0.918], ["Ta", 0.9938, 0.56, 0.9201], ["O", 0.165, 0.5201, 0.9184], ["O", 0.5023, 0.837, 0.7443], ["O", 0.5495, 0.3493, 0.7864], ["Ta", 0.1848, 0.6852, 0.6655], ["O", 0.3493, 0.6783, 0.9645], ["O", 0.8529, 0.6055, 0.7845], ["O", 0.4952, 0.5132, 0.9641], ["Zr", 0.171, 0.4958, 0.8255], ["O", 0.0914, 0.3755, 0.789], ["O", 0.2589, 0.3024, 0.7557], ["O", 0.012, 0.3314, 0.7188], ["O", 0.2045, 0.8704, 0.8384], ["Ta", 0.1444, 0.3968, 0.7489], ["O", 0.3765, 0.4744, 0.8125], ["O", 0.0693, 0.0678, 0.8545], ["O", 0.114, 0.6949, 0.8894], ["O", 0.6965, 0.1156, 0.7435], ["O", 0.16, 0.3611, 0.858], ["Ta", 0.6772, 0.9331, 0.7261], ["Ta", 0.9267, 0.573, 0.7316], ["O", 0.9995, 0.9142, 0.7901], ["Ta", 0.2907, 0.8166, 0.8691], ["O", 0.1519, 0.8053, 0.6376], ["Ta", 0.1414, 0.1353, 0.6648], ["Zr", 0.8725, 0.0181, 0.9318], ["O", 0.8202, 0.3176, 0.6816], ["O", 0.3038, 0.5692, 0.7397], ["O", 0.1841, 0.3603, 0.9656], ["O", 0.6201, 0.4955, 0.6877], ["Zr", 0.6994, 0.2127, 0.9347], ["O", 0.8119, 0.9239, 0.7514], ["Ta", 0.6193, 0.2208, 0.7597], ["Ta", 0.363, 0.318, 0.7907], ["O", 0.6775, 0.3337, 0.9652], ["Zr", 0.6811, 0.6873, 0.6645], ["O", 0.8278, 0.6802, 0.6383], ["Ta", 0.1823, 0.2296, 0.8805], ["Ta", 0.4907, 0.339, 0.6661], ["O", 0.8492, 0.3711, 0.9096], ["Zr", 0.5258, 0.7201, 0.8188], ["O", 0.4675, 0.9887, 0.8553], ["O", 0.6531, 0.0205, 0.6899], ["O", 0.3218, 0.6836, 0.6373], ["O", 0.3219, 0.1829, 0.6364], ["O", 0.3281, 0.6787, 0.8545], ["O", 0.8316, 0.1641, 0.9633], ["O", 0.8269, 0.1847, 0.6374], ["O", 0.366, 0.2557, 0.8634], ["O", 0.9994, 0.5328, 0.9621], ["O", 0.3403, 0.1648, 0.964], ["Zr", 0.2963, 0.7383, 0.7589], ["O", 0.8789, 0.7211, 0.7336], ["O", 0.4977, 0.1713, 0.6825], ["O", 0.8755, 0.6392, 0.9136], ["O", 0.5133, 0.1822, 0.914], ["O", 0.6689, 0.8363, 0.9636], ["O", 0.3168, 0.2969, 0.6841], ["O", 0.5218, 0.0157, 0.6358], ["O", 0.1944, 0.8704, 0.9616], ["Zr", 0.506, 0.8439, 0.9348], ["O", 0.925, 0.7904, 0.8429], ["O", 0.0147, 0.1609, 0.9059], ["O", 0.6885, 0.7988, 0.6996], ["O", 0.0115, 0.6206, 0.6948], ["O", 0.6692, 0.2594, 0.8485], ["O", 0.7856, 0.8237, 0.9103], ["O", 0.6995, 0.5052, 0.8483], ["O", 0.1362, 0.3078, 0.6383], ["O", 0.3075, 0.3541, 0.912], ["O", 0.4487, 0.1624, 0.7386], ["Ta", 0.3196, 0.0311, 0.9338], ["O", 0.2278, 0.8716, 0.7459], ["O", 0.9972, 0.5124, 0.8315], ["Zr", 0.8033, 0.4558, 0.817], ["Zr", 0.5602, 0.3251, 0.8766], ["O", 0.6145, 0.5047, 0.901], ["O", 0.9962, 0.1593, 0.6818], ["O", 0.0733, 0.571, 0.7544], ["O", 0.5107, 0.4992, 0.6376], ["Ta", 0.6552, 0.1513, 0.664], ["Ta", 0.3036, 0.4925, 0.9357], ["O", 0.1764, 0.5116, 0.6809], ["O", 0.4828, 0.0604, 0.7904], ["O", 0.9917, 0.0063, 0.9642]]}, "structure_after_r2scan": {"lattice_angstrom": [[9.228, 5.328, 0.0], [-9.228, 5.328, 0.0], [0.0, 0.0, 45.577]], "sites_fractional": [["Si", 0.0025, 0.4976, 0.6015], ["Si", 0.1643, 0.8274, 0.6016], ["Si", 0.0012, 0.9979, 0.6007], ["Si", 0.1621, 0.3285, 0.6016], ["Si", 0.3333, 0.6682, 0.6011], ["Si", 0.3305, 0.1656, 0.6004], ["Si", 0.5008, 0.4983, 0.6006], ["Si", 0.664, 0.8293, 0.6011], ["Si", 0.5035, 0.9995, 0.6007], ["Si", 0.663, 0.3295, 0.601], ["Si", 0.8342, 0.6672, 0.6019], ["Si", 0.8332, 0.1673, 0.601], ["C", 0.1656, 0.664, 0.5868], ["C", 0.3327, 0.9979, 0.5888], ["C", 0.1654, 0.1655, 0.5868], ["C", 0.332, 0.498, 0.589], ["C", 0.5, 0.8323, 0.587], ["C", 0.4983, 0.3313, 0.587], ["C", 0.6666, 0.6643, 0.587], ["C", 0.8329, 0.9988, 0.5885], ["C", 0.6675, 0.1668, 0.5868], ["C", 0.8334, 0.4982, 0.5891], ["C", 0.0004, 0.8316, 0.5876], ["C", 0.9994, 0.3315, 0.5871], ["Si", 0.1663, 0.6661, 0.5459], ["Si", 0.333, 0.9993, 0.5465], ["Si", 0.1663, 0.1666, 0.5458], ["Si", 0.3329, 0.4995, 0.5466], ["Si", 0.4999, 0.8331, 0.546], ["Si", 0.4997, 0.333, 0.5458], ["Si", 0.6666, 0.6661, 0.546], ["Si", 0.8332, 0.9998, 0.5464], ["Si", 0.6671, 0.1669, 0.5458], ["Si", 0.8334, 0.4997, 0.5467], ["Si", 0.0, 0.8328, 0.5462], ["Si", 0.9999, 0.333, 0.546], ["C", 0.1667, 0.5, 0.5323], ["C", 0.3333, 0.8333, 0.5323], ["C", 0.1667, 1.0, 0.5323], ["C", 0.3333, 0.3333, 0.5323], ["C", 0.5, 0.6667, 0.5323], ["C", 0.5, 0.1667, 0.5323], ["C", 0.6667, 0.5, 0.5323], ["C", 0.8333, 0.8333, 0.5323], ["C", 0.6667, 1.0, 0.5323], ["C", 0.8333, 0.3333, 0.5323], ["C", 0.0, 0.6667, 0.5323], ["C", 0.0, 0.1667, 0.5323], ["Si", 0.1667, 0.5, 0.4908], ["Si", 0.3333, 0.8333, 0.4908], ["Si", 0.1667, 1.0, 0.4908], ["Si", 0.3333, 0.3333, 0.4908], ["Si", 0.5, 0.6667, 0.4908], ["Si", 0.5, 0.1667, 0.4908], ["Si", 0.6667, 0.5, 0.4908], ["Si", 0.8333, 0.8333, 0.4908], ["Si", 0.6667, 1.0, 0.4908], ["Si", 0.8333, 0.3333, 0.4908], ["Si", 0.0, 0.6667, 0.4908], ["Si", 0.0, 0.1667, 0.4908], ["C", 0.1667, 0.6667, 0.4769], ["C", 0.3333, 0.0, 0.4769], ["C", 0.1667, 0.1667, 0.4769], ["C", 0.3333, 0.5, 0.4769], ["C", 0.5, 0.8333, 0.4769], ["C", 0.5, 0.3333, 0.4769], ["C", 0.6667, 0.6667, 0.4769], ["C", 0.8333, 0.0, 0.4769], ["C", 0.6667, 0.1667, 0.4769], ["C", 0.8333, 0.5, 0.4769], ["C", 0.0, 0.8333, 0.4769], ["C", 0.0, 0.3333, 0.4769], ["Si", 0.1667, 0.6667, 0.4355], ["Si", 0.3333, 0.0, 0.4355], ["Si", 0.1667, 0.1667, 0.4355], ["Si", 0.3333, 0.5, 0.4355], ["Si", 0.5, 0.8333, 0.4355], ["Si", 0.5, 0.3333, 0.4355], ["Si", 0.6667, 0.6667, 0.4355], ["Si", 0.8333, 0.0, 0.4355], ["Si", 0.6667, 0.1667, 0.4355], ["Si", 0.8333, 0.5, 0.4355], ["Si", 0.0, 0.8333, 0.4355], ["Si", 0.0, 0.3333, 0.4355], ["C", 1.0, 0.5, 0.4218], ["C", 0.1667, 0.8333, 0.4218], ["C", 0.0, 0.0, 0.4218], ["C", 0.1667, 0.3333, 0.4218], ["C", 0.3333, 0.6667, 0.4218], ["C", 0.3333, 0.1667, 0.4218], ["C", 0.5, 0.5, 0.4218], ["C", 0.6667, 0.8333, 0.4218], ["C", 0.5, 1.0, 0.4218], ["C", 0.6667, 0.3333, 0.4218], ["C", 0.8333, 0.6667, 0.4218], ["C", 0.8333, 0.1667, 0.4218], ["Si", 1.0, 0.5, 0.3803], ["Si", 0.1667, 0.8333, 0.3803], ["Si", 0.0, 0.0, 0.3803], ["Si", 0.1667, 0.3333, 0.3803], ["Si", 0.3333, 0.6667, 0.3803], ["Si", 0.3333, 0.1667, 0.3803], ["Si", 0.5, 0.5, 0.3803], ["Si", 0.6667, 0.8333, 0.3803], ["Si", 0.5, 1.0, 0.3803], ["Si", 0.6667, 0.3333, 0.3803], ["Si", 0.8333, 0.6667, 0.3803], ["Si", 0.8333, 0.1667, 0.3803], ["C", 0.1667, 0.6667, 0.3665], ["C", 0.3333, 0.0, 0.3665], ["C", 0.1667, 0.1667, 0.3665], ["C", 0.3333, 0.5, 0.3665], ["C", 0.5, 0.8333, 0.3665], ["C", 0.5, 0.3333, 0.3665], ["C", 0.6667, 0.6667, 0.3665], ["C", 0.8333, 0.0, 0.3665], ["C", 0.6667, 0.1667, 0.3665], ["C", 0.8333, 0.5, 0.3665], ["C", 0.0, 0.8333, 0.3665], ["C", 0.0, 0.3333, 0.3665], ["H", 0.1667, 0.6667, 0.343], ["H", 0.3333, 0.0, 0.343], ["H", 0.1667, 0.1667, 0.343], ["H", 0.3333, 0.5, 0.343], ["H", 0.5, 0.8333, 0.343], ["H", 0.5, 0.3333, 0.343], ["H", 0.6667, 0.6667, 0.343], ["H", 0.8333, 0.0, 0.343], ["H", 0.6667, 0.1667, 0.343], ["H", 0.8333, 0.5, 0.343], ["H", 0.0, 0.8333, 0.343], ["H", 0.0, 0.3333, 0.343], ["Si", 0.9987, 0.5051, 0.9986], ["Si", 0.1697, 0.8382, 0.9983], ["Si", 0.9993, 1.0, 0.9998], ["Si", 0.1675, 0.3359, 0.0011], ["Si", 0.3336, 0.6674, 0.0006], ["Si", 0.3344, 0.1675, 0.9999], ["Si", 0.4971, 0.5005, 0.0006], ["Si", 0.6674, 0.833, 0.0005], ["Si", 0.5004, 0.0022, 0.0005], ["Si", 0.6681, 0.3349, 0.0006], ["Si", 0.8312, 0.6667, 0.0017], ["Si", 0.8345, 0.1661, 0.0], ["C", 0.1669, 0.6695, 0.0125], ["C", 0.3344, 0.0016, 0.0139], ["C", 0.1671, 0.1674, 0.0133], ["C", 0.333, 0.5017, 0.0148], ["C", 0.5007, 0.8352, 0.0135], ["C", 0.5001, 0.3345, 0.0134], ["C", 0.6641, 0.6668, 0.0146], ["C", 0.8334, 0.0001, 0.014], ["C", 0.6677, 0.1669, 0.0138], ["C", 0.8337, 0.5009, 0.0143], ["C", 0.0019, 0.8344, 0.0132], ["C", 0.9992, 0.3363, 0.0127], ["Si", 0.1662, 0.6672, 0.0547], ["Si", 0.3332, 1.0, 0.0552], ["Si", 0.1668, 0.1665, 0.055], ["Si", 0.3334, 0.5004, 0.0556], ["Si", 0.5002, 0.8337, 0.0552], ["Si", 0.4999, 0.3335, 0.0551], ["Si", 0.6658, 0.6666, 0.0556], ["Si", 0.8331, 0.9998, 0.0552], ["Si", 0.6668, 0.1664, 0.0552], ["Si", 0.8336, 0.4999, 0.0553], ["Si", 0.0009, 0.8337, 0.0549], ["Si", 0.9995, 0.3341, 0.0548], ["C", 0.1667, 0.5, 0.0689], ["C", 0.3333, 0.8333, 0.0689], ["C", 0.1667, 1.0, 0.0689], ["C", 0.3333, 0.3333, 0.0689], ["C", 0.5, 0.6667, 0.0689], ["C", 0.5, 0.1667, 0.0689], ["C", 0.6667, 0.5, 0.0689], ["C", 0.8333, 0.8333, 0.0689], ["C", 0.6667, 1.0, 0.0689], ["C", 0.8333, 0.3333, 0.0689], ["C", 0.0, 0.6667, 0.0689], ["C", 0.0, 0.1667, 0.0689], ["Si", 0.1667, 0.5, 0.1105], ["Si", 0.3333, 0.8333, 0.1105], ["Si", 0.1667, 1.0, 0.1105], ["Si", 0.3333, 0.3333, 0.1105], ["Si", 0.5, 0.6667, 0.1105], ["Si", 0.5, 0.1667, 0.1105], ["Si", 0.6667, 0.5, 0.1105], ["Si", 0.8333, 0.8333, 0.1105], ["Si", 0.6667, 1.0, 0.1105], ["Si", 0.8333, 0.3333, 0.1105], ["Si", 0.0, 0.6667, 0.1105], ["Si", 0.0, 0.1667, 0.1105], ["C", 0.1667, 0.6667, 0.1243], ["C", 0.3333, 0.0, 0.1243], ["C", 0.1667, 0.1667, 0.1243], ["C", 0.3333, 0.5, 0.1243], ["C", 0.5, 0.8333, 0.1243], ["C", 0.5, 0.3333, 0.1243], ["C", 0.6667, 0.6667, 0.1243], ["C", 0.8333, 0.0, 0.1243], ["C", 0.6667, 0.1667, 0.1243], ["C", 0.8333, 0.5, 0.1243], ["C", 0.0, 0.8333, 0.1243], ["C", 0.0, 0.3333, 0.1243], ["Si", 0.1667, 0.6667, 0.1657], ["Si", 0.3333, 0.0, 0.1657], ["Si", 0.1667, 0.1667, 0.1657], ["Si", 0.3333, 0.5, 0.1657], ["Si", 0.5, 0.8333, 0.1657], ["Si", 0.5, 0.3333, 0.1657], ["Si", 0.6667, 0.6667, 0.1657], ["Si", 0.8333, 0.0, 0.1657], ["Si", 0.6667, 0.1667, 0.1657], ["Si", 0.8333, 0.5, 0.1657], ["Si", 0.0, 0.8333, 0.1657], ["Si", 0.0, 0.3333, 0.1657], ["C", 1.0, 0.5, 0.1794], ["C", 0.1667, 0.8333, 0.1794], ["C", 0.0, 0.0, 0.1794], ["C", 0.1667, 0.3333, 0.1794], ["C", 0.3333, 0.6667, 0.1794], ["C", 0.3333, 0.1667, 0.1794], ["C", 0.5, 0.5, 0.1794], ["C", 0.6667, 0.8333, 0.1794], ["C", 0.5, 1.0, 0.1794], ["C", 0.6667, 0.3333, 0.1794], ["C", 0.8333, 0.6667, 0.1794], ["C", 0.8333, 0.1667, 0.1794], ["Si", 1.0, 0.5, 0.221], ["Si", 0.1667, 0.8333, 0.221], ["Si", 0.0, 0.0, 0.221], ["Si", 0.1667, 0.3333, 0.221], ["Si", 0.3333, 0.6667, 0.221], ["Si", 0.3333, 0.1667, 0.221], ["Si", 0.5, 0.5, 0.221], ["Si", 0.6667, 0.8333, 0.221], ["Si", 0.5, 1.0, 0.221], ["Si", 0.6667, 0.3333, 0.221], ["Si", 0.8333, 0.6667, 0.221], ["Si", 0.8333, 0.1667, 0.221], ["C", 0.1667, 0.6667, 0.2348], ["C", 0.3333, 0.0, 0.2348], ["C", 0.1667, 0.1667, 0.2348], ["C", 0.3333, 0.5, 0.2348], ["C", 0.5, 0.8333, 0.2348], ["C", 0.5, 0.3333, 0.2348], ["C", 0.6667, 0.6667, 0.2348], ["C", 0.8333, 0.0, 0.2348], ["C", 0.6667, 0.1667, 0.2348], ["C", 0.8333, 0.5, 0.2348], ["C", 0.0, 0.8333, 0.2348], ["C", 0.0, 0.3333, 0.2348], ["H", 0.1667, 0.6667, 0.2583], ["H", 0.3333, 0.0, 0.2583], ["H", 0.1667, 0.1667, 0.2583], ["H", 0.3333, 0.5, 0.2583], ["H", 0.5, 0.8333, 0.2583], ["H", 0.5, 0.3333, 0.2583], ["H", 0.6667, 0.6667, 0.2583], ["H", 0.8333, 0.0, 0.2583], ["H", 0.6667, 0.1667, 0.2583], ["H", 0.8333, 0.5, 0.2583], ["H", 0.0, 0.8333, 0.2583], ["H", 0.0, 0.3333, 0.2583], ["O", 0.6529, 0.9168, 0.8195], ["O", 0.4781, 0.6494, 0.9193], ["O", 0.2042, 0.0351, 0.9073], ["O", 0.1574, 0.0074, 0.6919], ["Zr", 0.6699, 0.623, 0.9365], ["O", 0.8143, 0.6585, 0.9668], ["Ta", 0.5925, 0.0515, 0.8241], ["Zr", 0.7736, 0.6759, 0.8734], ["O", 0.6566, 0.8128, 0.6364], ["O", 0.7641, 0.3714, 0.7433], ["O", 0.6466, 0.6711, 0.7856], ["Ta", 0.0138, 0.348, 0.6692], ["O", 0.0228, 0.4939, 0.6375], ["O", 0.0203, 0.0051, 0.6365], ["O", 0.6089, 0.6747, 0.8542], ["O", 0.6387, 0.3111, 0.637], ["Ta", 0.0919, 0.9316, 0.8261], ["O", 0.3344, 0.6736, 0.8017], ["O", 0.3279, 0.8393, 0.6888], ["Zr", 0.3204, 0.9983, 0.7122], ["O", 0.2519, 0.1172, 0.8066], ["Ta", 0.8352, 0.7304, 0.7705], ["O", 0.7442, 0.2262, 0.7991], ["O", 0.3547, 0.8674, 0.9118], ["O", 0.5013, 0.003, 0.9634], ["O", 0.6772, 0.0088, 0.9187], ["Ta", 0.9846, 0.5429, 0.9205], ["O", 0.1571, 0.5065, 0.9186], ["O", 0.509, 0.8172, 0.7444], ["O", 0.5531, 0.3182, 0.789], ["Ta", 0.1978, 0.6904, 0.6647], ["O", 0.3444, 0.6694, 0.9645], ["O", 0.838, 0.5815, 0.7933], ["O", 0.4878, 0.5037, 0.9644], ["Zr", 0.1782, 0.4772, 0.8267], ["O", 0.0978, 0.3679, 0.7873], ["O", 0.2641, 0.2842, 0.754], ["O", 0.0117, 0.3664, 0.7207], ["O", 0.2011, 0.8476, 0.8383], ["Ta", 0.1536, 0.3829, 0.7488], ["O", 0.3757, 0.4457, 0.8116], ["O", 0.0755, 0.0557, 0.8521], ["O", 0.0999, 0.676, 0.8893], ["O", 0.7097, 0.0951, 0.7453], ["O", 0.1602, 0.3382, 0.8578], ["Ta", 0.6869, 0.9156, 0.727], ["Ta", 0.9424, 0.5237, 0.7275], ["O", 0.0029, 0.8804, 0.7886], ["Ta", 0.2813, 0.7926, 0.8703], ["O", 0.1584, 0.8056, 0.6373], ["Ta", 0.1488, 0.1361, 0.6655], ["Zr", 0.8664, 0.0027, 0.9322], ["O", 0.8282, 0.3211, 0.6812], ["O", 0.306, 0.5601, 0.7424], ["O", 0.1792, 0.3509, 0.9657], ["O", 0.6303, 0.4901, 0.6867], ["Zr", 0.6949, 0.1992, 0.9363], ["O", 0.8159, 0.8915, 0.7505], ["Ta", 0.6277, 0.1965, 0.7618], ["Ta", 0.3677, 0.2935, 0.7895], ["O", 0.6739, 0.3274, 0.9651], ["Zr", 0.6845, 0.6808, 0.663], ["O", 0.8331, 0.6765, 0.6376], ["Ta", 0.1799, 0.2056, 0.8808], ["Ta", 0.4986, 0.3349, 0.6657], ["O", 0.838, 0.3553, 0.9095], ["Zr", 0.5347, 0.6941, 0.817], ["O", 0.4639, 0.9535, 0.8559], ["O", 0.67, 0.0199, 0.691], ["O", 0.3294, 0.6819, 0.6365], ["O", 0.3239, 0.1797, 0.6366], ["O", 0.3121, 0.6489, 0.8572], ["O", 0.8299, 0.1561, 0.9636], ["O", 0.8331, 0.1842, 0.6374], ["O", 0.3671, 0.2377, 0.8645], ["O", 0.9934, 0.5211, 0.9624], ["O", 0.337, 0.156, 0.9639], ["Zr", 0.3097, 0.7382, 0.7616], ["O", 0.8756, 0.6604, 0.7359], ["O", 0.5066, 0.1682, 0.6829], ["O", 0.8671, 0.6236, 0.914], ["O", 0.5078, 0.1633, 0.9149], ["O", 0.6658, 0.829, 0.9637], ["O", 0.3254, 0.2972, 0.6839], ["O", 0.5296, 0.0125, 0.6361], ["O", 0.1899, 0.8598, 0.9621], ["Zr", 0.5011, 0.8319, 0.9354], ["O", 0.9234, 0.7816, 0.8441], ["O", 0.0082, 0.1365, 0.9049], ["O", 0.6948, 0.7895, 0.6983], ["O", 0.0292, 0.6211, 0.692], ["O", 0.6532, 0.2271, 0.8491], ["O", 0.7782, 0.8079, 0.9106], ["O", 0.7214, 0.484, 0.8542], ["O", 0.1385, 0.3059, 0.6376], ["O", 0.2984, 0.3414, 0.9119], ["O", 0.4615, 0.1508, 0.7399], ["Ta", 0.3149, 0.0178, 0.9347], ["O", 0.2481, 0.8716, 0.7456], ["O", 0.9986, 0.4797, 0.8327], ["Zr", 0.8003, 0.4202, 0.8207], ["Zr", 0.5597, 0.3069, 0.8787], ["O", 0.6036, 0.4842, 0.9031], ["O", 0.0174, 0.1792, 0.6844], ["O", 0.0827, 0.5845, 0.756], ["O", 0.514, 0.4939, 0.6373], ["Ta", 0.6628, 0.1442, 0.6648], ["Ta", 0.298, 0.4804, 0.9357], ["O", 0.1887, 0.5097, 0.6794], ["O", 0.4824, 0.0166, 0.7905], ["O", 0.99, 0.9986, 0.9643]]}, "definitions": "The barrier for holes is the channel's valence edge less the insulator's, and that for electrons is the insulator's conduction edge less the channel's. By our own rule, the glass's valence edge passes over one filled level for every 20 anions, which in oxides usually puts it 0.2 to 0.7 eV under the highest, and with nitrogen can put it further. Its conduction edge passes over up to as many empty levels that are spread over fewer than ten atoms.", "run_times": ["r²SCAN and HSE06 on the channel's crystal (8 atoms): 8 s on 16 vCPUs (Intel Xeon).", "melt, quench and vibrations of the glass with PET-MAD, 6 runs (99 atoms): 1,758 to 2,033 s each on 4 vCPUs (AMD EPYC).", "r²SCAN relaxation of the glass in the DFT code, 6 runs (99 atoms): 160 to 727 s each on 16 vCPUs (AMD EPYC, Intel Xeon).", "levels of the glass in the DFT code, once with HSE06 and twice with dielectric-dependent PBE0, 6 runs (99 atoms): 276 to 419 s each on 16 vCPUs (AMD EPYC, Intel Xeon).", "melt and quench of the insulator on the channel with PET-MAD, 10 runs (279 atoms): 811 to 1,523 s each on 16 vCPUs (AMD EPYC).", "r²SCAN relaxation of the stack in the DFT code, 10 runs (375 atoms): 249 to 514 s each on 16 vCPUs (Intel Xeon)."]}